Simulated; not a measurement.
{"material": "Be on AlN(10-10)", "family": "contacts to nitride semiconductors", "design": {"semiconductor": "AlN", "face": "(10-10)", "contact": "Be"}, "name": "Be on AlN(10-10)", "semiconductor": "AlN", "semiconductor_face": "(10-10)", "contact": "Be", "contact_structure": "hcp", "contact_space_group": "P6_3/mmc", "spin": "none, so any magnetic order is left out", "terminating_element": null, "segregated_element": null, "method": "Periodic cells of alternating semiconductor and contact, each with two interfaces and its own orientation of the contact, which takes the strain. The learned potential PET-MAD chose each cell's endings and arrangement. Our DFT code then relaxed all but the semiconductor's middle in r²SCAN (PAW, 480 eV). A barrier joins r²SCAN's Fermi level to the bulk's HSE06 band edges through the electrostatic potential in that middle, with spin–orbit coupling in the valence edge. It and the interface energy are means of the cell's two interfaces. The interface energy is against the bulk semiconductor and the strained contact, whose strain energy is the learned potential's, at the chemical potentials given, which are in the middle of any range that is left free, and against the pure element for any added atoms. That with no reservoir has each cell at the potentials that favour it least, of those that the two crystals allow. A relaxation has settled once its forces are under 0.12 eV/Å and the next step promises under 0.03 eV, or once they are under 0.35 eV/Å and two steps have gained under 0.03 eV.", "check_against_measurements": {"summary": "This method failed its comparison with measurements on such contacts. Against published electron barriers of 13 contacts on GaN and AlN, it was 1.16 eV off (root mean square), though studies of n-type and p-type layers differ by more than that among themselves. Within one study, the difference between two contacts was 1.00 eV off, which is worse than the 0.42 eV of predicting none. AlGaN₂, BN, most compounds and interface energies are unchecked. That comparison came before the search was made to favour stoichiometric faces, and a rerun of most of its cases was still worse than predicting none. The calculated gaps of GaN and AlN are 3.15 and 5.61 eV, against a measured 3.43 (Liu et al., MRS Proceedings) and 6.02 (Physical Review B 82, 075208, 2010). So these values are this method's, and aren't known to be a real contact's.", "properties": {}}, "notes": ["every interface is clean and at 0 K; the search lets the outer 3 to 4 Å of each crystal mix, which for a reactive metal can take up most or all of the contact, as that may be only 11 Å thick", "the search is short and can miss the lowest arrangement, and the barriers have no image lowering or band bending", "the k-mesh is shifted to leave out the zone's centre, so states at a band's very edge aren't sampled; a negative barrier means that the Fermi level lies in the band, and its size is rough", "VASP supplied the band edges' small steps from the k-mesh to the true extrema, and the spin–orbit shift", "in choosing the cells, any more or less N than a stoichiometric face has was priced at whichever end of the semiconductor's range of chemical potentials favours it least"], "electron_barrier_eV": 2.83, "hole_barrier_eV": 2.78, "hse06_band_gap_eV": 5.61, "interface_energy_J_per_m2": 2.41, "interface_energy_with_no_reservoir_J_per_m2": 2.41, "values_are": "means over the cells", "cells_without_a_result": 0, "barrier_standard_error_eV": 0.16, "barrier_standard_error_is": "from the 0.27 eV by which such a contact's cells usually scatter", "chemical_potentials_against_the_elements_eV": {"Al": -1.63, "N": -1.63, "Be": 0.0}, "cells": [{"contact_face": "(0001)", "contact_strains_percent": [2.1, -2.6], "area_angstrom2": 61.8, "formula": "Al72Be115N72", "electron_barrier_eV": 2.74, "hole_barrier_eV": 2.87, "interface_energy_J_per_m2": 2.42, "rough_electron_barriers_at_the_semiconductors_upper_and_lower_faces_from_the_field_in_its_middle_eV": [2.85, 2.62], "k_mesh": [4, 4, 1], "largest_force_eV_per_angstrom": 0.038, "relaxation_settled": true, "thickest_mixed_layer_angstrom": 0.0, "contact_atoms": 115, "contact_atoms_over_3.6_angstrom_from_the_semiconductors": 84, "structure_from_the_learned_potential": {"lattice_angstrom": [[6.212, 4.974, 0.0], [-6.212, 4.974, 0.0], [-0.782, 2.675, 40.421]], "species": ["Be", "Be", "Be", "Be", "Be", "Be", "Be", "Be", "Be", "Be", "Be", "Be", "Be", "Be", "Be", "Be", "Be", "Be", "Be", "Be", "Be", "Be", "Be", "Be", "Be", "Be", "Be", "Be", "Be", "Be", "Al", "Al", "N", "N", "Al", "Al", "N", "N", "N", "N", "N", "Al", "N", "Al", "Al", "Al", "N", "Al", "Al", "Al", "Al", "N", "N", "N", "N", "N", "N", "N", "Al", "Al", "Al", "Al", "Al", "N", "Al", "N", "Al", "N", "Al", "N", "Al", "N", "Al", "N", "Al", "N", "Al", "N", "Al", "N", "Al", "N", "Al", "N", "Al", "N", "Al", "N", "Al", "N", "Al", "N", "Al", "N", "Al", "N", "Al", "N", "Al", "N", "Al", "N", "Al", "N", "Al", "N", "Al", "N", "Al", "N", "Al", "N", "Al", "N", "Al", "N", "Al", "N", "Al", "N", "Al", "N", "Al", "N", "Al", "N", "Al", "N", "Al", "N", "Al", "N", "Al", "N", "Al", "N", "Al", "N", "Al", "N", "Al", "N", "Al", "Al", "Al", "Al", "N", "N", "N", "N", "N", "N", "N", "Al", "N", "Al", "Al", "Al", "Al", "Al", "Al", "N", "Al", "N", "N", "N", "N", "N", "N", "Al", "N", "Al", "Al", "Al", "Be", "Be", "Be", "Be", "Be", "Be", "Be", "Be", "Be", "Be", "Be", "Be", "Be", "Be", "Be", "Be", "Be", "Be", "Be", "Be", "Be", "Be", "Be", "Be", "Be", "Be", "Be", "Be", "Be", "Be", "Be", "Be", "Be", "Be", "Be", "Be", "Be", "Be", "Be", "Be", "Be", "Be", "Be", "Be", "Be", "Be", "Be", "Be", "Be", "Be", "Be", "Be", "Be", "Be", "Be", "Be", "Be", "Be", "Be", "Be", "Be", "Be", "Be", "Be", "Be", "Be", "Be", "Be", "Be", "Be", "Be", "Be", "Be", "Be", "Be", "Be", "Be", "Be", "Be", "Be", "Be", "Be", "Be", "Be", "Be"], "cartesian_positions_angstrom": [[-1.642, 4.017, -15.883], [-1.17, 7.896, -15.859], [2.798, 3.25, -15.838], [0.544, 3.613, -15.831], [-0.78, 1.817, -15.825], [1.05, 7.548, -15.817], [-2.503, 6.086, -15.806], [1.475, 1.453, -15.792], [0.137, 9.641, -15.793], [-3.845, 4.339, -15.778], [4.108, 5.039, -15.774], [1.869, 5.41, -15.737], [-0.322, 5.788, -15.731], [3.25, 7.207, -15.693], [-0.844, 3.125, -14.195], [-2.255, 7.356, -14.175], [1.562, 2.773, -14.117], [1.156, 8.824, -14.0], [5.12, 4.202, -13.977], [2.907, 4.533, -13.966], [1.91, 6.665, -13.934], [0.236, 1.004, -13.934], [0.626, 4.818, -13.878], [4.223, 6.273, -13.879], [-3.726, 5.695, -13.856], [-1.614, 5.209, -13.829], [-3.012, 3.218, -12.885], [-0.084, 7.424, -12.797], [2.933, 2.783, -12.511], [0.187, 2.777, -12.51], [-0.006, 9.888, -11.312], [3.101, 4.984, -11.211], [-0.026, 8.007, -11.226], [-3.082, 3.143, -11.215], [-0.0, 5.006, -11.194], [-3.102, 4.993, -11.18], [0.019, 3.147, -11.015], [3.081, 3.124, -11.008], [4.676, 5.572, -10.4], [-4.692, 5.56, -10.374], [1.569, 5.603, -10.356], [1.567, 7.49, -10.362], [-1.558, 5.592, -10.328], [-1.569, 2.501, -10.31], [-1.542, 7.474, -10.27], [1.537, 2.48, -10.199], [1.553, 8.05, -8.555], [4.664, 4.982, -8.524], [-4.667, 4.964, -8.515], [1.556, 4.982, -8.509], [-1.555, 4.965, -8.5], [-1.566, 3.071, -8.52], [-1.541, 8.064, -8.504], [1.551, 3.086, -8.458], [3.11, 5.572, -7.644], [-3.112, 5.57, -7.641], [-0.001, 0.598, -7.641], [-0.0, 5.571, -7.637], [3.097, 7.468, -7.62], [0.009, 7.469, -7.618], [-0.013, 2.496, -7.597], [-3.096, 7.472, -7.595], [0.001, 4.987, -5.82], [-0.005, 3.089, -5.826], [-3.108, 4.984, -5.822], [-3.109, 3.086, -5.84], [3.108, 4.988, -5.823], [3.11, 3.09, -5.824], [-0.0, 0.011, -5.823], [0.004, 8.06, -5.838], [-1.553, 2.501, -4.931], [4.659, 5.576, -4.931], [1.553, 7.475, -4.931], [1.553, 5.576, -4.931], [1.553, 2.501, -4.931], [-4.659, 5.576, -4.931], [-1.553, 7.475, -4.931], [-1.553, 5.576, -4.931], [1.553, 4.988, -3.138], [1.553, 3.089, -3.138], [-1.553, 4.988, -3.138], [-1.553, 3.089, -3.138], [4.659, 4.988, -3.138], [-1.553, 8.062, -3.138], [-4.659, 4.988, -3.138], [1.553, 8.062, -3.138], [0.0, 2.501, -2.242], [0.0, 0.602, -2.242], [-3.106, 2.501, -2.242], [3.106, 5.576, -2.242], [3.106, 2.501, -2.242], [-3.106, 5.576, -2.242], [0.0, 7.475, -2.242], [0.0, 5.576, -2.242], [3.106, 4.988, -0.448], [3.106, 3.089, -0.448], [0.0, 4.988, -0.448], [0.0, 3.089, -0.448], [0.0, 0.014, -0.448], [0.0, 8.062, -0.448], [-3.106, 4.988, -0.448], [-3.106, 3.089, -0.448], [1.553, 2.501, 0.448], [-4.659, 5.576, 0.448], [-1.553, 2.501, 0.448], [4.659, 5.576, 0.448], [-1.553, 7.475, 0.448], [-1.553, 5.576, 0.448], [1.553, 7.475, 0.448], [1.553, 5.576, 0.448], [4.659, 4.988, 2.242], [-1.553, 8.062, 2.242], [1.553, 4.988, 2.242], [1.553, 3.089, 2.242], [-4.659, 4.988, 2.242], [1.553, 8.062, 2.242], [-1.553, 4.988, 2.242], [-1.553, 3.089, 2.242], [3.106, 2.501, 3.138], [-3.106, 5.576, 3.138], [0.0, 2.501, 3.138], [0.0, 0.602, 3.138], [0.0, 7.475, 3.138], [0.0, 5.576, 3.138], [-3.106, 2.501, 3.138], [3.106, 5.576, 3.138], [0.0, 0.014, 4.931], [0.0, 8.062, 4.931], [3.106, 4.988, 4.931], [3.106, 3.089, 4.931], [-3.106, 4.988, 4.931], [-3.106, 3.089, 4.931], [0.0, 4.988, 4.931], [0.0, 3.089, 4.931], [-1.553, 7.472, 5.822], [-1.549, 5.576, 5.83], [1.553, 2.501, 5.826], [-4.659, 5.576, 5.832], [1.551, 7.474, 5.825], [1.551, 5.574, 5.838], [-1.551, 2.5, 5.82], [4.656, 5.577, 5.824], [4.653, 4.983, 7.598], [-1.54, 4.984, 7.608], [-4.659, 4.989, 7.613], [1.549, 4.984, 7.621], [-1.547, 3.086, 7.631], [-1.553, 8.06, 7.632], [1.548, 8.059, 7.641], [1.554, 3.086, 7.644], [-3.087, 5.583, 8.489], [-0.017, 0.598, 8.497], [3.107, 5.561, 8.512], [3.111, 7.457, 8.498], [0.001, 5.57, 8.543], [-3.1, 7.472, 8.519], [-0.01, 7.463, 8.518], [0.0, 2.494, 8.52], [-3.072, 4.99, 10.25], [-0.053, 9.959, 10.27], [3.115, 4.987, 10.302], [-3.098, 3.114, 10.31], [0.025, 4.998, 10.343], [0.01, 3.107, 10.365], [-0.043, 8.062, 10.369], [3.123, 3.085, 10.377], [-4.664, 5.619, 10.979], [1.593, 5.651, 11.145], [4.642, 5.617, 11.148], [1.558, 7.5, 11.146], [-1.552, 5.521, 11.224], [-1.565, 2.508, 11.222], [1.554, 2.503, 11.222], [-1.564, 7.417, 11.304], [-4.667, 5.177, 12.443], [4.488, 5.466, 12.778], [1.792, 5.703, 12.784], [-1.549, 4.903, 12.786], [-2.777, 2.78, 13.709], [2.918, 3.781, 13.719], [1.165, 8.177, 13.743], [-0.633, 2.361, 13.782], [-1.108, 8.435, 13.82], [-2.446, 6.721, 13.848], [0.695, 4.191, 13.855], [1.562, 2.018, 13.869], [-0.142, 6.345, 13.872], [0.228, 0.268, 14.011], [-3.598, 4.891, 14.085], [2.983, 5.136, 15.55], [-1.441, 5.81, 15.582], [2.138, 7.232, 15.595], [-0.074, 7.608, 15.624], [-0.548, 3.678, 15.615], [-1.88, 1.921, 15.634], [1.684, 3.365, 15.644], [-2.314, 7.991, 15.644], [5.213, 4.768, 15.664], [0.327, 1.58, 15.679], [0.765, 5.464, 15.678], [-4.952, 4.407, 15.71], [-3.633, 6.207, 15.711], [-2.74, 3.986, 15.728], [4.227, 5.589, 17.408], [-0.66, 2.395, 17.46], [0.68, 4.168, 17.469], [-1.079, 8.434, 17.458], [0.246, 0.259, 17.486], [1.566, 2.047, 17.465], [2.902, 3.818, 17.448], [1.14, 8.079, 17.449], [-3.743, 4.89, 17.497], [-2.412, 6.673, 17.456], [2.002, 5.939, 17.401], [-2.871, 2.745, 17.471], [-1.521, 4.535, 17.412], [-0.204, 6.308, 17.469], [3.006, 5.116, 19.215], [-1.87, 1.911, 19.243], [-0.544, 3.692, 19.242], [-2.313, 7.959, 19.242], [5.226, 4.761, 19.249], [0.35, 1.562, 19.249], [1.679, 3.339, 19.249], [-0.098, 7.602, 19.25], [-4.974, 4.403, 19.256], [-3.643, 6.182, 19.266], [0.789, 5.467, 19.247], [2.12, 7.239, 19.237], [-2.758, 4.044, 19.255], [-1.428, 5.823, 19.234], [4.237, 5.588, 21.021], [-0.647, 2.389, 21.03], [0.682, 4.165, 21.036], [-1.085, 8.435, 21.043], [0.244, 0.262, 21.033], [1.577, 2.037, 21.038], [2.904, 3.816, 21.024], [1.13, 8.074, 21.032], [-3.753, 4.881, 21.052], [-2.418, 6.658, 21.024], [2.016, 5.943, 21.013], [-2.868, 2.744, 21.039], [-1.537, 4.52, 21.017], [-0.205, 6.3, 21.027], [3.008, 5.115, 22.785], [-1.879, 1.922, 22.815], [-0.543, 3.686, 22.822], [-2.303, 7.96, 22.814], [5.248, 4.758, 22.856], [0.351, 1.567, 22.806], [1.687, 3.334, 22.826], [-0.104, 7.59, 22.836], [-4.972, 4.392, 22.82], [-3.657, 6.166, 22.866], [0.785, 5.461, 22.8], [2.11, 7.24, 22.828], [-2.773, 4.042, 22.831], [-1.43, 5.809, 22.786]]}, "structure_relaxed_in_r2scan": {"lattice_angstrom": [[6.212, 4.974, 0.0], [-6.212, 4.974, 0.0], [-0.828, 2.65, 40.367]], "species": ["Be", "Be", "Be", "Be", "Be", "Be", "Be", "Be", "Be", "Be", "Be", "Be", "Be", "Be", "Be", "Be", "Be", "Be", "Be", "Be", "Be", "Be", "Be", "Be", "Be", "Be", "Be", "Be", "Be", "Be", "Al", "Al", "N", "N", "Al", "Al", "N", "N", "N", "N", "N", "Al", "N", "Al", "Al", "Al", "N", "Al", "Al", "Al", "Al", "N", "N", "N", "N", "N", "N", "N", "Al", "Al", "Al", "Al", "Al", "N", "Al", "N", "Al", "N", "Al", "N", "Al", "N", "Al", "N", "Al", "N", "Al", "N", "Al", "N", "Al", "N", "Al", "N", "Al", "N", "Al", "N", "Al", "N", "Al", "N", "Al", "N", "Al", "N", "Al", "N", "Al", "N", "Al", "N", "Al", "N", "Al", "N", "Al", "N", "Al", "N", "Al", "N", "Al", "N", "Al", "N", "Al", "N", "Al", "N", "Al", "N", "Al", "N", "Al", "N", "Al", "N", "Al", "N", "Al", "N", "Al", "N", "Al", "N", "Al", "N", "Al", "N", "Al", "N", "Al", "Al", "Al", "Al", "N", "N", "N", "N", "N", "N", "N", "Al", "N", "Al", "Al", "Al", "Al", "Al", "Al", "N", "Al", "N", "N", "N", "N", "N", "N", "Al", "N", "Al", "Al", "Al", "Be", "Be", "Be", "Be", "Be", "Be", "Be", "Be", "Be", "Be", "Be", "Be", "Be", "Be", "Be", "Be", "Be", "Be", "Be", "Be", "Be", "Be", "Be", "Be", "Be", "Be", "Be", "Be", "Be", "Be", "Be", "Be", "Be", "Be", "Be", "Be", "Be", "Be", "Be", "Be", "Be", "Be", "Be", "Be", "Be", "Be", "Be", "Be", "Be", "Be", "Be", "Be", "Be", "Be", "Be", "Be", "Be", "Be", "Be", "Be", "Be", "Be", "Be", "Be", "Be", "Be", "Be", "Be", "Be", "Be", "Be", "Be", "Be", "Be", "Be", "Be", "Be", "Be", "Be", "Be", "Be", "Be", "Be", "Be", "Be"], "cartesian_positions_angstrom": [[-1.585, 4.06, -15.839], [-1.131, 7.952, -15.798], [2.814, 3.284, -15.799], [0.575, 3.63, -15.792], [-0.755, 1.848, -15.788], [1.119, 7.6, -15.792], [-2.46, 6.133, -15.757], [1.497, 1.508, -15.755], [0.167, 9.683, -15.741], [-3.799, 4.398, -15.694], [4.136, 5.062, -15.714], [1.904, 5.443, -15.686], [-0.268, 5.829, -15.689], [3.291, 7.247, -15.627], [-0.879, 3.121, -14.15], [-2.25, 7.396, -14.134], [1.568, 2.804, -14.052], [1.15, 8.841, -13.962], [5.106, 4.232, -13.911], [2.9, 4.552, -13.89], [1.869, 6.674, -13.905], [0.227, 1.03, -13.878], [0.604, 4.799, -13.802], [4.225, 6.278, -13.799], [-3.741, 5.756, -13.763], [-1.627, 5.244, -13.798], [-3.031, 3.163, -12.849], [-0.126, 7.482, -12.768], [2.979, 2.789, -12.486], [0.158, 2.794, -12.494], [-0.009, 9.902, -11.327], [3.104, 4.989, -11.239], [-0.027, 8.018, -11.196], [-3.084, 3.151, -11.189], [0.004, 5.011, -11.217], [-3.107, 5.012, -11.223], [0.018, 3.15, -10.991], [3.084, 3.127, -10.977], [4.673, 5.581, -10.384], [-4.691, 5.569, -10.36], [1.571, 5.608, -10.35], [1.567, 7.496, -10.36], [-1.558, 5.595, -10.329], [-1.572, 2.506, -10.305], [-1.54, 7.476, -10.261], [1.538, 2.484, -10.196], [1.552, 8.056, -8.538], [4.663, 4.989, -8.544], [-4.668, 4.972, -8.536], [1.556, 4.99, -8.531], [-1.556, 4.974, -8.524], [-1.566, 3.079, -8.502], [-1.542, 8.07, -8.484], [1.55, 3.094, -8.443], [3.11, 5.576, -7.64], [-3.111, 5.574, -7.639], [-0.002, 0.602, -7.638], [-0.001, 5.574, -7.636], [3.096, 7.474, -7.623], [0.01, 7.474, -7.62], [-0.014, 2.502, -7.6], [-3.097, 7.477, -7.598], [0.0, 4.988, -5.831], [-0.005, 3.091, -5.816], [-3.108, 4.986, -5.833], [-3.109, 3.088, -5.83], [3.107, 4.989, -5.833], [3.109, 3.091, -5.815], [-0.001, 0.013, -5.833], [0.004, 8.061, -5.828], [-1.553, 2.501, -4.931], [4.659, 5.576, -4.931], [1.553, 7.475, -4.931], [1.553, 5.576, -4.931], [1.553, 2.501, -4.931], [-4.659, 5.576, -4.931], [-1.553, 7.475, -4.931], [-1.553, 5.576, -4.931], [1.553, 4.988, -3.138], [1.553, 3.089, -3.138], [-1.553, 4.988, -3.138], [-1.553, 3.089, -3.138], [4.659, 4.988, -3.138], [-1.553, 8.062, -3.138], [-4.659, 4.988, -3.138], [1.553, 8.062, -3.138], [0.0, 2.501, -2.242], [0.0, 0.602, -2.242], [-3.106, 2.501, -2.242], [3.106, 5.576, -2.242], [3.106, 2.501, -2.242], [-3.106, 5.576, -2.242], [0.0, 7.475, -2.242], [0.0, 5.576, -2.242], [3.106, 4.988, -0.448], [3.106, 3.089, -0.448], [0.0, 4.988, -0.448], [0.0, 3.089, -0.448], [0.0, 0.014, -0.448], [0.0, 8.062, -0.448], [-3.106, 4.988, -0.448], [-3.106, 3.089, -0.448], [1.553, 2.501, 0.448], [-4.659, 5.576, 0.448], [-1.553, 2.501, 0.448], [4.659, 5.576, 0.448], [-1.553, 7.475, 0.448], [-1.553, 5.576, 0.448], [1.553, 7.475, 0.448], [1.553, 5.576, 0.448], [4.659, 4.988, 2.242], [-1.553, 8.062, 2.242], [1.553, 4.988, 2.242], [1.553, 3.089, 2.242], [-4.659, 4.988, 2.242], [1.553, 8.062, 2.242], [-1.553, 4.988, 2.242], [-1.553, 3.089, 2.242], [3.106, 2.501, 3.138], [-3.106, 5.576, 3.138], [0.0, 2.501, 3.138], [0.0, 0.602, 3.138], [0.0, 7.475, 3.138], [0.0, 5.576, 3.138], [-3.106, 2.501, 3.138], [3.106, 5.576, 3.138], [0.0, 0.014, 4.931], [0.0, 8.062, 4.931], [3.106, 4.988, 4.931], [3.106, 3.089, 4.931], [-3.106, 4.988, 4.931], [-3.106, 3.089, 4.931], [0.0, 4.988, 4.931], [0.0, 3.089, 4.931], [-1.553, 7.473, 5.831], [-1.548, 5.576, 5.819], [1.553, 2.502, 5.837], [-4.659, 5.576, 5.823], [1.551, 7.475, 5.835], [1.552, 5.575, 5.829], [-1.551, 2.501, 5.831], [4.657, 5.578, 5.814], [4.654, 4.988, 7.6], [-1.539, 4.988, 7.609], [-4.659, 4.993, 7.617], [1.551, 4.988, 7.624], [-1.548, 3.089, 7.631], [-1.554, 8.063, 7.629], [1.549, 8.062, 7.638], [1.554, 3.088, 7.642], [-3.086, 5.587, 8.472], [-0.016, 0.607, 8.48], [3.11, 5.567, 8.498], [3.109, 7.462, 8.521], [0.002, 5.573, 8.524], [-3.1, 7.477, 8.538], [-0.01, 7.468, 8.535], [0.0, 2.502, 8.542], [-3.066, 4.988, 10.241], [-0.049, 9.959, 10.26], [3.117, 4.99, 10.299], [-3.096, 3.112, 10.313], [0.026, 5.006, 10.336], [0.012, 3.112, 10.368], [-0.043, 8.069, 10.349], [3.118, 3.091, 10.37], [-4.658, 5.608, 10.954], [1.596, 5.661, 11.116], [4.647, 5.619, 11.129], [1.548, 7.525, 11.195], [-1.55, 5.542, 11.185], [-1.56, 2.511, 11.249], [1.558, 2.491, 11.239], [-1.561, 7.435, 11.318], [-4.655, 5.187, 12.432], [4.593, 5.361, 12.738], [1.718, 5.572, 12.718], [-1.597, 4.982, 12.741], [-2.627, 2.967, 13.723], [2.931, 3.764, 13.68], [1.197, 8.219, 13.679], [-0.6, 2.262, 13.779], [-1.1, 8.408, 13.771], [-2.44, 6.733, 13.85], [0.716, 4.191, 13.882], [1.578, 1.992, 13.85], [-0.09, 6.338, 13.867], [0.259, 0.243, 13.984], [-3.587, 4.918, 14.067], [2.939, 5.11, 15.508], [-1.448, 5.826, 15.582], [2.116, 7.247, 15.565], [-0.07, 7.616, 15.61], [-0.587, 3.658, 15.574], [-1.913, 1.932, 15.607], [1.652, 3.344, 15.65], [-2.323, 7.998, 15.628], [5.206, 4.773, 15.629], [0.323, 1.544, 15.684], [0.721, 5.45, 15.699], [-4.952, 4.42, 15.706], [-3.627, 6.207, 15.724], [-2.765, 4.023, 15.744], [4.212, 5.599, 17.378], [-0.676, 2.394, 17.445], [0.669, 4.177, 17.468], [-1.1, 8.441, 17.436], [0.229, 0.262, 17.474], [1.543, 2.04, 17.463], [2.883, 3.818, 17.421], [1.123, 8.1, 17.437], [-3.756, 4.904, 17.501], [-2.428, 6.682, 17.446], [1.98, 5.952, 17.386], [-2.881, 2.765, 17.456], [-1.535, 4.554, 17.405], [-0.215, 6.326, 17.46], [2.992, 5.11, 19.19], [-1.887, 1.918, 19.232], [-0.553, 3.692, 19.226], [-2.329, 7.963, 19.228], [5.219, 4.765, 19.237], [0.333, 1.56, 19.239], [1.666, 3.343, 19.241], [-0.105, 7.601, 19.231], [-4.988, 4.409, 19.242], [-3.656, 6.181, 19.269], [0.774, 5.47, 19.238], [2.106, 7.247, 19.223], [-2.768, 4.05, 19.253], [-1.44, 5.83, 19.22], [4.221, 5.608, 21.01], [-0.66, 2.4, 21.027], [0.67, 4.188, 21.034], [-1.106, 8.447, 21.031], [0.233, 0.277, 21.026], [1.554, 2.05, 21.045], [2.894, 3.829, 21.018], [1.109, 8.095, 21.033], [-3.768, 4.893, 21.059], [-2.435, 6.675, 21.018], [1.996, 5.956, 21.0], [-2.881, 2.76, 21.037], [-1.555, 4.537, 21.01], [-0.22, 6.311, 21.022], [3.003, 5.122, 22.779], [-1.894, 1.936, 22.817], [-0.548, 3.698, 22.82], [-2.314, 7.965, 22.807], [5.239, 4.773, 22.847], [0.342, 1.576, 22.804], [1.678, 3.357, 22.828], [-0.112, 7.586, 22.833], [-4.986, 4.397, 22.816], [-3.671, 6.165, 22.872], [0.772, 5.471, 22.795], [2.099, 7.247, 22.825], [-2.782, 4.042, 22.839], [-1.443, 5.817, 22.778]]}}, {"contact_face": "(0001)", "contact_strains_percent": [0.6, -5.7], "area_angstrom2": 46.3, "formula": "Al54Be101N54", "electron_barrier_eV": 2.89, "hole_barrier_eV": 2.72, "interface_energy_J_per_m2": 2.23, "k_mesh": [6, 4, 1], "largest_force_eV_per_angstrom": 0.013, "relaxation_settled": true, "thickest_mixed_layer_angstrom": 0.0, "contact_atoms": 101, "contact_atoms_over_3.6_angstrom_from_the_semiconductors": 77, "structure_from_the_learned_potential": {"lattice_angstrom": [[3.106, 4.974, 0.0], [-6.212, 4.974, 0.0], [1.553, -2.504, 42.155]], "species": ["Be", "Be", "Be", "Be", "Be", "Be", "Be", "Be", "Be", "Be", "Be", "Be", "Be", "Be", "Be", "Be", "Be", "Be", "Be", "Be", "Be", "Be", "Be", "Al", "Al", "Al", "N", "N", "N", "N", "N", "N", "Al", "Al", "Al", "Al", "N", "Al", "Al", "N", "N", "N", "N", "N", "Al", "Al", "Al", "Al", "N", "Al", "N", "Al", "N", "Al", "N", "Al", "N", "Al", "N", "Al", "N", "Al", "N", "Al", "N", "Al", "N", "Al", "N", "Al", "N", "Al", "N", "Al", "N", "Al", "N", "Al", "N", "Al", "N", "Al", "N", "Al", "N", "Al", "N", "Al", "N", "Al", "N", "Al", "N", "Al", "N", "Al", "N", "Al", "N", "Al", "N", "Al", "N", "Al", "N", "Al", "N", "Al", "Al", "Al", "N", "N", "N", "N", "N", "Al", "Al", "N", "Al", "Al", "Al", "Al", "N", "N", "N", "N", "N", "N", "Al", "Al", "Al", "Be", "Be", "Be", "Be", "Be", "Be", "Be", "Be", "Be", "Be", "Be", "Be", "Be", "Be", "Be", "Be", "Be", "Be", "Be", "Be", "Be", "Be", "Be", "Be", "Be", "Be", "Be", "Be", "Be", "Be", "Be", "Be", "Be", "Be", "Be", "Be", "Be", "Be", "Be", "Be", "Be", "Be", "Be", "Be", "Be", "Be", "Be", "Be", "Be", "Be", "Be", "Be", "Be", "Be", "Be", "Be", "Be", "Be", "Be", "Be", "Be", "Be", "Be", "Be", "Be", "Be", "Be", "Be", "Be", "Be", "Be", "Be", "Be", "Be", "Be", "Be", "Be", "Be"], "cartesian_positions_angstrom": [[1.581, 3.388, -15.814], [-2.661, 7.42, -15.739], [-4.376, 6.05, -15.728], [-2.069, 2.921, -15.718], [-2.958, 9.686, -15.712], [-4.056, 3.81, -15.698], [-0.392, 4.269, -15.662], [-2.37, 5.176, -15.665], [1.287, 5.633, -15.664], [-0.666, 6.548, -15.636], [-0.094, 2.031, -15.627], [-4.125, 7.278, -14.11], [-2.228, 8.623, -13.98], [-1.717, 4.09, -13.87], [-1.459, 1.838, -13.866], [-3.674, 5.064, -13.859], [1.924, 4.49, -13.855], [-5.689, 5.848, -13.835], [-1.988, 6.426, -13.819], [-0.01, 5.454, -13.804], [0.179, 3.065, -12.83], [-3.319, 2.785, -12.8], [-3.174, 7.657, -12.427], [0.007, 5.008, -11.253], [-3.1, 4.931, -11.22], [-3.102, 9.96, -11.213], [0.028, 3.136, -11.175], [-3.142, 3.073, -11.168], [-3.112, 8.114, -10.964], [1.559, 5.602, -10.372], [-4.651, 5.585, -10.366], [-1.557, 5.564, -10.358], [-1.545, 2.517, -10.354], [1.518, 2.504, -10.25], [-1.539, 7.454, -10.245], [1.551, 4.984, -8.524], [-1.554, 3.075, -8.543], [-1.552, 4.966, -8.515], [-4.656, 4.972, -8.51], [-1.541, 8.055, -8.485], [1.537, 3.088, -8.486], [-0.002, 0.597, -7.642], [-3.104, 5.573, -7.64], [-0.001, 5.57, -7.64], [0.011, 7.467, -7.609], [-0.012, 2.497, -7.608], [-3.109, 7.473, -7.604], [-3.105, 4.986, -5.823], [-3.102, 3.088, -5.832], [-0.0, 0.013, -5.824], [-3.106, 8.062, -5.828], [0.0, 4.986, -5.824], [-0.005, 3.087, -5.831], [-1.553, 7.475, -4.931], [-1.553, 5.576, -4.931], [1.553, 2.501, -4.931], [-4.659, 5.576, -4.931], [-1.553, 2.501, -4.931], [1.553, 5.576, -4.931], [-1.553, 4.988, -3.138], [-1.553, 3.089, -3.138], [-4.659, 4.988, -3.138], [-1.553, 8.062, -3.138], [1.553, 4.988, -3.138], [1.553, 3.089, -3.138], [-3.106, 2.501, -2.242], [0.0, 5.576, -2.242], [-3.106, 7.475, -2.242], [-3.106, 5.576, -2.242], [0.0, 2.501, -2.242], [0.0, 0.602, -2.242], [0.0, 4.988, -0.448], [0.0, 3.089, -0.448], [-3.106, 4.988, -0.448], [-3.106, 3.089, -0.448], [0.0, 0.014, -0.448], [-3.106, 8.062, -0.448], [-1.553, 2.501, 0.448], [1.553, 5.576, 0.448], [-1.553, 7.475, 0.448], [-1.553, 5.576, 0.448], [1.553, 2.501, 0.448], [-4.659, 5.576, 0.448], [1.553, 4.988, 2.242], [1.553, 3.089, 2.242], [-1.553, 4.988, 2.242], [-1.553, 3.089, 2.242], [-4.659, 4.988, 2.242], [-1.553, 8.062, 2.242], [0.0, 2.501, 3.138], [0.0, 0.602, 3.138], [-3.106, 2.501, 3.138], [0.0, 5.576, 3.138], [-3.106, 7.475, 3.138], [-3.106, 5.576, 3.138], [0.0, 0.014, 4.931], [-3.106, 8.062, 4.931], [0.0, 4.988, 4.931], [0.0, 3.089, 4.931], [-3.106, 4.988, 4.931], [-3.106, 3.089, 4.931], [1.553, 2.5, 5.824], [-4.664, 5.575, 5.83], [-1.552, 2.5, 5.824], [1.557, 5.576, 5.832], [-1.553, 7.474, 5.824], [-1.554, 5.576, 5.828], [-1.554, 4.988, 7.604], [-4.67, 4.985, 7.608], [1.565, 4.982, 7.609], [-1.549, 3.087, 7.64], [1.554, 3.085, 7.64], [-1.552, 8.058, 7.642], [0.013, 5.57, 8.486], [-3.121, 5.576, 8.485], [0.005, 7.461, 8.511], [0.003, 2.481, 8.516], [0.0, 0.59, 8.543], [-3.106, 7.473, 8.524], [0.016, 4.97, 10.247], [-3.139, 4.991, 10.248], [-3.095, 9.98, 10.356], [-0.0, 3.078, 10.357], [-3.095, 3.099, 10.365], [-3.096, 8.091, 10.37], [-1.558, 5.628, 10.965], [1.52, 5.563, 11.171], [-4.628, 5.624, 11.177], [-1.547, 7.476, 11.215], [-1.543, 2.449, 11.222], [-4.648, 7.498, 11.252], [-1.638, 5.173, 12.428], [1.343, 5.267, 12.801], [-4.469, 5.544, 12.829], [1.547, 2.965, 13.803], [-0.432, 3.928, 13.812], [-1.025, 8.325, 13.834], [-2.73, 6.97, 13.854], [-2.117, 2.572, 13.861], [-3.008, 9.289, 13.866], [-0.159, 1.598, 13.872], [-0.671, 6.127, 13.98], [-2.572, 4.783, 14.114], [-4.746, 4.512, 15.623], [0.891, 4.056, 15.634], [-3.366, 8.112, 15.665], [-0.812, 2.682, 15.666], [-5.044, 6.748, 15.66], [0.609, 6.288, 15.697], [-1.4, 7.191, 15.713], [2.596, 5.4, 15.718], [-2.818, 3.555, 15.733], [-1.103, 4.925, 15.741], [-3.071, 5.867, 15.818], [-0.41, 3.866, 17.502], [-0.708, 6.135, 17.524], [-2.682, 7.056, 17.522], [1.558, 2.97, 17.494], [-2.116, 2.517, 17.509], [-4.09, 3.428, 17.509], [-2.958, 9.296, 17.514], [1.283, 5.229, 17.457], [-2.39, 4.773, 17.544], [-4.388, 5.682, 17.468], [-0.138, 1.621, 17.515], [-1.103, 4.933, 19.303], [-1.383, 7.195, 19.295], [-3.361, 8.104, 19.294], [0.877, 4.035, 19.28], [-2.797, 3.575, 19.3], [-4.772, 4.489, 19.287], [2.57, 5.388, 19.296], [0.596, 6.286, 19.295], [-3.076, 5.839, 19.307], [-5.053, 6.745, 19.285], [-0.819, 2.676, 19.29], [-0.419, 3.87, 21.079], [-0.705, 6.132, 21.079], [-2.678, 7.039, 21.079], [1.555, 2.968, 21.078], [-2.114, 2.514, 21.079], [-4.091, 3.422, 21.079], [-2.961, 9.298, 21.078], [1.276, 5.225, 21.079], [-2.395, 4.775, 21.079], [-4.375, 5.682, 21.079], [-0.138, 1.611, 21.078], [-1.104, 4.93, 22.853], [-1.385, 7.192, 22.862], [-3.363, 8.1, 22.862], [0.875, 4.031, 22.876], [-2.799, 3.572, 22.857], [-4.773, 4.485, 22.869], [2.568, 5.385, 22.859], [0.595, 6.283, 22.861], [-3.078, 5.836, 22.849], [-5.055, 6.741, 22.871], [-0.821, 2.672, 22.866], [-0.414, 3.859, 24.655], [-0.712, 6.128, 24.634], [-2.686, 7.05, 24.636], [1.554, 2.964, 24.662], [-2.12, 2.511, 24.649], [-4.093, 3.421, 24.649], [-2.961, 9.289, 24.642], [1.28, 5.223, 24.7], [-2.394, 4.766, 24.615], [-4.392, 5.676, 24.69], [-0.141, 1.616, 24.641]]}, "structure_relaxed_in_r2scan": {"lattice_angstrom": [[3.106, 4.974, 0.0], [-6.212, 4.974, 0.0], [1.555, -2.509, 42.178]], "species": ["Be", "Be", "Be", "Be", "Be", "Be", "Be", "Be", "Be", "Be", "Be", "Be", "Be", "Be", "Be", "Be", "Be", "Be", "Be", "Be", "Be", "Be", "Be", "Al", "Al", "Al", "N", "N", "N", "N", "N", "N", "Al", "Al", "Al", "Al", "N", "Al", "Al", "N", "N", "N", "N", "N", "Al", "Al", "Al", "Al", "N", "Al", "N", "Al", "N", "Al", "N", "Al", "N", "Al", "N", "Al", "N", "Al", "N", "Al", "N", "Al", "N", "Al", "N", "Al", "N", "Al", "N", "Al", "N", "Al", "N", "Al", "N", "Al", "N", "Al", "N", "Al", "N", "Al", "N", "Al", "N", "Al", "N", "Al", "N", "Al", "N", "Al", "N", "Al", "N", "Al", "N", "Al", "N", "Al", "N", "Al", "N", "Al", "Al", "Al", "N", "N", "N", "N", "N", "Al", "Al", "N", "Al", "Al", "Al", "Al", "N", "N", "N", "N", "N", "N", "Al", "Al", "Al", "Be", "Be", "Be", "Be", "Be", "Be", "Be", "Be", "Be", "Be", "Be", "Be", "Be", "Be", "Be", "Be", "Be", "Be", "Be", "Be", "Be", "Be", "Be", "Be", "Be", "Be", "Be", "Be", "Be", "Be", "Be", "Be", "Be", "Be", "Be", "Be", "Be", "Be", "Be", "Be", "Be", "Be", "Be", "Be", "Be", "Be", "Be", "Be", "Be", "Be", "Be", "Be", "Be", "Be", "Be", "Be", "Be", "Be", "Be", "Be", "Be", "Be", "Be", "Be", "Be", "Be", "Be", "Be", "Be", "Be", "Be", "Be", "Be", "Be", "Be", "Be", "Be", "Be"], "cartesian_positions_angstrom": [[1.602, 3.4, -15.797], [-2.626, 7.437, -15.734], [-4.346, 6.074, -15.728], [-2.036, 2.944, -15.703], [-2.936, 9.705, -15.7], [-4.046, 3.839, -15.704], [-0.373, 4.287, -15.643], [-2.341, 5.189, -15.643], [1.313, 5.643, -15.628], [-0.646, 6.571, -15.616], [-0.071, 2.047, -15.589], [-4.126, 7.27, -14.081], [-2.173, 8.603, -13.976], [-1.681, 4.089, -13.821], [-1.432, 1.833, -13.819], [-3.64, 5.067, -13.81], [1.942, 4.482, -13.795], [-5.657, 5.826, -13.773], [-1.941, 6.404, -13.759], [0.02, 5.464, -13.744], [0.182, 3.038, -12.792], [-3.26, 2.762, -12.772], [-3.181, 7.713, -12.433], [0.004, 5.008, -11.259], [-3.103, 4.941, -11.25], [-3.109, 9.978, -11.221], [0.025, 3.137, -11.146], [-3.138, 3.083, -11.147], [-3.114, 8.123, -10.959], [1.553, 5.608, -10.356], [-4.65, 5.593, -10.358], [-1.562, 5.573, -10.354], [-1.547, 2.525, -10.346], [1.518, 2.511, -10.246], [-1.54, 7.462, -10.252], [1.549, 4.992, -8.537], [-1.554, 3.084, -8.523], [-1.555, 4.976, -8.535], [-4.657, 4.98, -8.531], [-1.544, 8.062, -8.475], [1.539, 3.095, -8.47], [-0.001, 0.601, -7.639], [-3.106, 5.577, -7.638], [-0.003, 5.576, -7.638], [0.008, 7.475, -7.613], [-0.013, 2.503, -7.61], [-3.108, 7.478, -7.607], [-3.106, 4.988, -5.833], [-3.102, 3.09, -5.822], [-0.0, 0.014, -5.833], [-3.106, 8.064, -5.818], [-0.001, 4.988, -5.834], [-0.004, 3.089, -5.821], [-1.553, 7.475, -4.931], [-1.553, 5.576, -4.931], [1.553, 2.501, -4.931], [-4.659, 5.576, -4.931], [-1.553, 2.501, -4.931], [1.553, 5.576, -4.931], [-1.553, 4.988, -3.138], [-1.553, 3.089, -3.138], [-4.659, 4.988, -3.138], [-1.553, 8.062, -3.138], [1.553, 4.988, -3.138], [1.553, 3.089, -3.138], [-3.106, 2.501, -2.242], [0.0, 5.576, -2.242], [-3.106, 7.475, -2.242], [-3.106, 5.576, -2.242], [0.0, 2.501, -2.242], [0.0, 0.602, -2.242], [0.0, 4.988, -0.448], [0.0, 3.089, -0.448], [-3.106, 4.988, -0.448], [-3.106, 3.089, -0.448], [0.0, 0.014, -0.448], [-3.106, 8.062, -0.448], [-1.553, 2.501, 0.448], [1.553, 5.576, 0.448], [-1.553, 7.475, 0.448], [-1.553, 5.576, 0.448], [1.553, 2.501, 0.448], [-4.659, 5.576, 0.448], [1.553, 4.988, 2.242], [1.553, 3.089, 2.242], [-1.553, 4.988, 2.242], [-1.553, 3.089, 2.242], [-4.659, 4.988, 2.242], [-1.553, 8.062, 2.242], [0.0, 2.501, 3.138], [0.0, 0.602, 3.138], [-3.106, 2.501, 3.138], [0.0, 5.576, 3.138], [-3.106, 7.475, 3.138], [-3.106, 5.576, 3.138], [0.0, 0.014, 4.931], [-3.106, 8.062, 4.931], [0.0, 4.988, 4.931], [0.0, 3.089, 4.931], [-3.106, 4.988, 4.931], [-3.106, 3.089, 4.931], [1.552, 2.5, 5.833], [-4.663, 5.575, 5.821], [-1.553, 2.5, 5.833], [1.556, 5.576, 5.822], [-1.553, 7.474, 5.833], [-1.553, 5.576, 5.818], [-1.555, 4.99, 7.606], [-4.671, 4.988, 7.61], [1.562, 4.986, 7.612], [-1.552, 3.089, 7.637], [1.55, 3.087, 7.637], [-1.554, 8.06, 7.639], [0.009, 5.573, 8.474], [-3.12, 5.58, 8.469], [0.002, 7.465, 8.531], [-0.002, 2.488, 8.535], [-0.001, 0.596, 8.522], [-3.11, 7.477, 8.537], [0.014, 4.972, 10.251], [-3.14, 4.994, 10.245], [-3.1, 9.981, 10.345], [-0.009, 3.083, 10.354], [-3.097, 3.103, 10.358], [-3.106, 8.092, 10.355], [-1.56, 5.634, 10.958], [1.521, 5.565, 11.146], [-4.633, 5.619, 11.145], [-1.557, 7.489, 11.221], [-1.55, 2.45, 11.25], [-4.655, 7.491, 11.259], [-1.627, 5.226, 12.432], [1.4, 5.238, 12.771], [-4.475, 5.515, 12.79], [1.575, 2.96, 13.744], [-0.388, 3.899, 13.754], [-0.996, 8.293, 13.772], [-2.714, 6.95, 13.796], [-2.084, 2.559, 13.813], [-2.982, 9.276, 13.815], [-0.125, 1.586, 13.82], [-0.614, 6.096, 13.98], [-2.569, 4.763, 14.077], [-4.727, 4.514, 15.588], [0.909, 4.065, 15.614], [-3.343, 8.11, 15.626], [-0.785, 2.682, 15.642], [-5.029, 6.754, 15.64], [0.616, 6.306, 15.705], [-1.38, 7.198, 15.7], [2.625, 5.411, 15.7], [-2.79, 3.567, 15.725], [-1.071, 4.93, 15.733], [-3.054, 5.866, 15.795], [-0.417, 3.871, 17.486], [-0.72, 6.135, 17.512], [-2.693, 7.063, 17.5], [1.552, 2.978, 17.477], [-2.128, 2.521, 17.501], [-4.089, 3.437, 17.487], [-2.964, 9.294, 17.49], [1.273, 5.235, 17.449], [-2.396, 4.778, 17.531], [-4.399, 5.684, 17.449], [-0.143, 1.633, 17.492], [-1.102, 4.946, 19.299], [-1.376, 7.209, 19.293], [-3.354, 8.119, 19.285], [0.882, 4.05, 19.281], [-2.792, 3.59, 19.298], [-4.764, 4.503, 19.28], [2.574, 5.402, 19.294], [0.596, 6.296, 19.289], [-3.069, 5.855, 19.306], [-5.048, 6.756, 19.28], [-0.812, 2.687, 19.288], [-0.422, 3.878, 21.088], [-0.706, 6.135, 21.088], [-2.682, 7.047, 21.088], [1.554, 2.976, 21.088], [-2.118, 2.519, 21.088], [-4.09, 3.431, 21.088], [-2.963, 9.308, 21.088], [1.277, 5.239, 21.088], [-2.399, 4.789, 21.088], [-4.373, 5.69, 21.088], [-0.134, 1.622, 21.088], [-1.102, 4.945, 22.878], [-1.376, 7.208, 22.884], [-3.355, 8.118, 22.891], [0.881, 4.049, 22.896], [-2.792, 3.589, 22.878], [-4.764, 4.502, 22.897], [2.574, 5.401, 22.882], [0.596, 6.295, 22.888], [-3.069, 5.854, 22.87], [-5.048, 6.755, 22.896], [-0.812, 2.686, 22.888], [-0.418, 3.869, 24.691], [-0.721, 6.133, 24.665], [-2.694, 7.062, 24.677], [1.551, 2.976, 24.699], [-2.128, 2.52, 24.676], [-4.089, 3.436, 24.69], [-2.965, 9.293, 24.685], [1.273, 5.233, 24.728], [-2.397, 4.776, 24.645], [-4.4, 5.682, 24.727], [-0.144, 1.631, 24.685]]}}, {"contact_face": "(0001)", "contact_strains_percent": [3.7, -4.1], "area_angstrom2": 30.9, "formula": "Al36Be63N36", "electron_barrier_eV": 2.86, "hole_barrier_eV": 2.75, "interface_energy_J_per_m2": 2.58, "k_mesh": [6, 6, 1], "largest_force_eV_per_angstrom": 0.105, "relaxation_settled": true, "thickest_mixed_layer_angstrom": 0.0, "contact_atoms": 63, "contact_atoms_over_3.6_angstrom_from_the_semiconductors": 49, "structure_from_the_learned_potential": {"lattice_angstrom": [[3.106, 4.974, 0.0], [-3.106, 4.974, 0.0], [0.652, -1.767, 41.635]], "species": ["Be", "Be", "Be", "Be", "Be", "Be", "Be", "Be", "Be", "Be", "Be", "Be", "Be", "Be", "Al", "Al", "N", "N", "N", "N", "Al", "Al", "Al", "Al", "N", "N", "N", "N", "Al", "Al", "Al", "N", "Al", "N", "Al", "N", "Al", "N", "Al", "N", "Al", "N", "Al", "N", "Al", "N", "Al", "N", "Al", "N", "Al", "N", "Al", "N", "Al", "N", "Al", "N", "Al", "N", "Al", "N", "Al", "N", "Al", "N", "Al", "N", "Al", "N", "Al", "Al", "N", "N", "N", "N", "Al", "Al", "Al", "Al", "N", "N", "N", "N", "Al", "Al", "Be", "Be", "Be", "Be", "Be", "Be", "Be", "Be", "Be", "Be", "Be", "Be", "Be", "Be", "Be", "Be", "Be", "Be", "Be", "Be", "Be", "Be", "Be", "Be", "Be", "Be", "Be", "Be", "Be", "Be", "Be", "Be", "Be", "Be", "Be", "Be", "Be", "Be", "Be", "Be", "Be", "Be", "Be", "Be", "Be", "Be", "Be", "Be", "Be"], "cartesian_positions_angstrom": [[-0.064, 8.795, -15.496], [-0.937, 4.531, -15.482], [0.384, 0.956, -15.468], [-0.507, 6.656, -15.448], [0.808, 3.069, -15.444], [1.266, 5.22, -15.447], [-1.44, 2.439, -15.175], [-2.212, 4.551, -13.727], [1.765, 3.906, -13.723], [-1.798, 6.723, -13.687], [0.056, 5.396, -13.667], [2.308, 5.96, -13.606], [-0.177, 3.14, -12.771], [0.132, 7.502, -12.7], [0.008, 9.906, -11.245], [-0.001, 5.036, -11.193], [0.022, 8.028, -11.147], [-0.03, 3.164, -11.134], [-1.58, 5.592, -10.348], [1.584, 5.572, -10.339], [1.527, 2.509, -10.322], [1.573, 7.466, -10.276], [-1.559, 4.983, -8.516], [1.558, 4.972, -8.51], [1.55, 3.079, -8.525], [-1.554, 3.086, -8.503], [-0.0, 5.571, -7.639], [-0.001, 0.599, -7.628], [-0.004, 7.469, -7.617], [0.001, 2.498, -7.61], [0.0, 4.987, -5.825], [0.001, 3.089, -5.83], [0.0, 0.011, -5.822], [-0.001, 8.06, -5.833], [-1.553, 2.501, -4.931], [1.553, 5.576, -4.931], [1.553, 2.501, -4.931], [-1.553, 5.576, -4.931], [1.553, 4.988, -3.138], [1.553, 3.089, -3.138], [-1.553, 4.988, -3.138], [-1.553, 3.089, -3.138], [0.0, 2.501, -2.242], [0.0, 0.602, -2.242], [0.0, 7.475, -2.242], [0.0, 5.576, -2.242], [0.0, 0.014, -0.448], [0.0, 8.062, -0.448], [0.0, 4.988, -0.448], [0.0, 3.089, -0.448], [1.553, 2.501, 0.448], [-1.553, 5.576, 0.448], [-1.553, 2.501, 0.448], [1.553, 5.576, 0.448], [-1.553, 4.988, 2.242], [-1.553, 3.089, 2.242], [1.553, 4.988, 2.242], [1.553, 3.089, 2.242], [0.0, 7.475, 3.138], [0.0, 5.576, 3.138], [0.0, 2.501, 3.138], [0.0, 0.602, 3.138], [0.0, 4.988, 4.931], [0.0, 3.089, 4.931], [0.0, 0.014, 4.931], [0.0, 8.062, 4.931], [-1.553, 2.501, 5.826], [1.554, 5.577, 5.83], [1.553, 2.499, 5.822], [-1.555, 5.574, 5.833], [1.556, 4.987, 7.611], [-1.555, 4.984, 7.617], [1.554, 3.087, 7.627], [-1.551, 3.086, 7.638], [0.001, 5.575, 8.503], [-0.001, 0.595, 8.525], [0.007, 2.487, 8.51], [-0.003, 7.472, 8.516], [0.023, 4.982, 10.275], [3.082, 4.998, 10.325], [0.034, 3.087, 10.338], [-0.025, 8.081, 10.347], [1.524, 5.656, 11.137], [-1.528, 5.542, 11.15], [-1.55, 2.554, 11.193], [-1.542, 7.421, 11.243], [-1.406, 5.019, 12.705], [1.365, 5.626, 12.775], [0.75, 3.479, 13.601], [-1.502, 2.914, 13.67], [-0.246, 9.208, 13.682], [0.214, 1.423, 13.723], [-0.661, 7.043, 13.73], [0.1, 4.945, 15.142], [-0.292, 2.746, 15.447], [2.352, 5.568, 15.438], [-2.066, 4.184, 15.443], [1.93, 3.454, 15.466], [0.607, 7.032, 15.486], [-1.625, 6.322, 15.502], [-0.692, 7.214, 17.271], [-0.25, 9.335, 17.261], [0.188, 1.519, 17.258], [1.081, 5.77, 17.193], [0.635, 3.647, 17.249], [-1.578, 2.941, 17.267], [-1.124, 5.073, 17.195], [0.591, 7.005, 19.039], [-2.073, 4.168, 19.029], [-1.634, 6.296, 19.039], [2.358, 5.585, 19.04], [1.922, 3.451, 19.039], [-0.298, 2.74, 19.042], [0.144, 4.876, 18.998], [-0.695, 7.202, 20.82], [-0.247, 9.333, 20.822], [0.191, 1.517, 20.825], [1.082, 5.78, 20.817], [0.638, 3.649, 20.812], [-1.582, 2.939, 20.816], [-1.133, 5.069, 20.808], [0.583, 7.005, 22.597], [-2.074, 4.16, 22.595], [-1.638, 6.295, 22.599], [2.361, 5.585, 22.633], [1.918, 3.449, 22.594], [-0.299, 2.741, 22.597], [0.144, 4.876, 22.599], [-0.701, 7.202, 24.378], [-0.256, 9.328, 24.385], [0.19, 1.505, 24.442], [1.09, 5.782, 24.438], [0.637, 3.648, 24.366], [-1.581, 2.949, 24.366], [-1.139, 5.069, 24.371]]}, "structure_relaxed_in_r2scan": {"lattice_angstrom": [[3.106, 4.974, 0.0], [-3.106, 4.974, 0.0], [0.672, -1.771, 41.596]], "species": ["Be", "Be", "Be", "Be", "Be", "Be", "Be", "Be", "Be", "Be", "Be", "Be", "Be", "Be", "Al", "Al", "N", "N", "N", "N", "Al", "Al", "Al", "Al", "N", "N", "N", "N", "Al", "Al", "Al", "N", "Al", "N", "Al", "N", "Al", "N", "Al", "N", "Al", "N", "Al", "N", "Al", "N", "Al", "N", "Al", "N", "Al", "N", "Al", "N", "Al", "N", "Al", "N", "Al", "N", "Al", "N", "Al", "N", "Al", "N", "Al", "N", "Al", "N", "Al", "Al", "N", "N", "N", "N", "Al", "Al", "Al", "Al", "N", "N", "N", "N", "Al", "Al", "Be", "Be", "Be", "Be", "Be", "Be", "Be", "Be", "Be", "Be", "Be", "Be", "Be", "Be", "Be", "Be", "Be", "Be", "Be", "Be", "Be", "Be", "Be", "Be", "Be", "Be", "Be", "Be", "Be", "Be", "Be", "Be", "Be", "Be", "Be", "Be", "Be", "Be", "Be", "Be", "Be", "Be", "Be", "Be", "Be", "Be", "Be", "Be", "Be"], "cartesian_positions_angstrom": [[-0.09, 8.83, -15.464], [-0.964, 4.556, -15.449], [0.368, 0.977, -15.444], [-0.534, 6.678, -15.408], [0.793, 3.075, -15.412], [1.25, 5.228, -15.418], [-1.481, 2.468, -15.038], [-2.223, 4.587, -13.71], [1.744, 3.908, -13.712], [-1.799, 6.736, -13.663], [0.055, 5.422, -13.651], [2.29, 5.965, -13.555], [-0.171, 3.104, -12.771], [0.149, 7.543, -12.733], [0.013, 9.897, -11.244], [0.007, 5.029, -11.191], [0.032, 8.016, -11.154], [-0.026, 3.163, -11.138], [-1.574, 5.591, -10.341], [1.591, 5.571, -10.332], [1.535, 2.507, -10.336], [1.578, 7.464, -10.282], [-1.555, 4.985, -8.527], [1.564, 4.973, -8.521], [1.555, 3.08, -8.526], [-1.55, 3.088, -8.501], [0.004, 5.571, -7.639], [0.004, 0.599, -7.626], [-0.0, 7.471, -7.623], [0.005, 2.5, -7.617], [0.0, 4.988, -5.832], [0.002, 3.089, -5.828], [0.001, 0.011, -5.827], [-0.001, 8.059, -5.831], [-1.553, 2.501, -4.931], [1.553, 5.576, -4.931], [1.553, 2.501, -4.931], [-1.553, 5.576, -4.931], [1.553, 4.988, -3.138], [1.553, 3.089, -3.138], [-1.553, 4.988, -3.138], [-1.553, 3.089, -3.138], [0.0, 2.501, -2.242], [0.0, 0.602, -2.242], [0.0, 7.475, -2.242], [0.0, 5.576, -2.242], [0.0, 0.014, -0.448], [0.0, 8.062, -0.448], [0.0, 4.988, -0.448], [0.0, 3.089, -0.448], [1.553, 2.501, 0.448], [-1.553, 5.576, 0.448], [-1.553, 2.501, 0.448], [1.553, 5.576, 0.448], [-1.553, 4.988, 2.242], [-1.553, 3.089, 2.242], [1.553, 4.988, 2.242], [1.553, 3.089, 2.242], [0.0, 7.475, 3.138], [0.0, 5.576, 3.138], [0.0, 2.501, 3.138], [0.0, 0.602, 3.138], [0.0, 4.988, 4.931], [0.0, 3.089, 4.931], [0.0, 0.014, 4.931], [0.0, 8.062, 4.931], [-1.553, 2.501, 5.832], [1.554, 5.576, 5.828], [1.553, 2.498, 5.828], [-1.554, 5.572, 5.831], [1.557, 4.987, 7.617], [-1.554, 4.984, 7.624], [1.555, 3.086, 7.627], [-1.55, 3.084, 7.64], [0.002, 5.573, 8.501], [-0.0, 0.592, 8.526], [0.009, 2.485, 8.522], [-0.004, 7.47, 8.529], [0.024, 4.976, 10.282], [3.085, 4.991, 10.335], [0.035, 3.082, 10.334], [-0.025, 8.075, 10.343], [1.526, 5.646, 11.14], [-1.524, 5.527, 11.149], [-1.55, 2.537, 11.194], [-1.543, 7.408, 11.247], [-1.413, 5.053, 12.72], [1.385, 5.583, 12.777], [0.754, 3.465, 13.575], [-1.493, 2.928, 13.66], [-0.236, 9.219, 13.675], [0.202, 1.413, 13.724], [-0.65, 7.054, 13.722], [0.078, 4.958, 15.045], [-0.299, 2.75, 15.434], [2.353, 5.561, 15.426], [-2.08, 4.199, 15.42], [1.933, 3.465, 15.461], [0.597, 7.045, 15.473], [-1.635, 6.351, 15.485], [-0.687, 7.222, 17.263], [-0.253, 9.342, 17.243], [0.178, 1.528, 17.244], [1.08, 5.774, 17.173], [0.628, 3.643, 17.223], [-1.58, 2.954, 17.253], [-1.129, 5.084, 17.168], [0.596, 7.022, 19.028], [-2.072, 4.178, 19.012], [-1.631, 6.313, 19.024], [2.364, 5.592, 19.034], [1.927, 3.46, 19.026], [-0.296, 2.753, 19.03], [0.145, 4.885, 18.973], [-0.697, 7.214, 20.813], [-0.252, 9.342, 20.812], [0.187, 1.529, 20.819], [1.081, 5.793, 20.812], [0.636, 3.657, 20.796], [-1.584, 2.954, 20.812], [-1.141, 5.08, 20.792], [0.589, 7.022, 22.592], [-2.069, 4.174, 22.585], [-1.632, 6.309, 22.592], [2.363, 5.596, 22.645], [1.924, 3.458, 22.588], [-0.291, 2.759, 22.593], [0.145, 4.889, 22.588], [-0.706, 7.212, 24.371], [-0.261, 9.333, 24.39], [0.188, 1.513, 24.442], [1.091, 5.799, 24.448], [0.64, 3.663, 24.357], [-1.579, 2.962, 24.356], [-1.144, 5.077, 24.371]]}}], "run_times": ["structure search with the learned potential PET-MAD, 4 runs (135 to 259 atoms): 942 to 1,561 s each on 16 vCPUs (AMD EPYC).", "r²SCAN relaxation in our DFT code, 3 runs (135 to 259 atoms): 162 to 239 s each on 16 vCPUs (AMD EPYC).", "r²SCAN single point in our DFT code (259 atoms): 1,268 s on 16 vCPUs (Intel Xeon).", "r²SCAN single point in our DFT code, 2 runs (135 to 209 atoms): 98 to 316 s each on 16 vCPUs (AMD EPYC, Intel Xeon)."]}